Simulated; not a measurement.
{"formula": "K3Fe(CN)6", "space_group": "P2_1/c", "property": "orbital make-up of the electronic states", "method": {"name": "r²SCAN, with Löwdin's projections of the states", "program": "our DFT code", "known_error": "In our tests on 61 crystals, our DFT code and VASP agreed within 0.05 eV on a centre and 1 point on a share nine times in ten, but another choice of orbitals often changes a share by 10 to 60% of itself, and typically moves a centre by 0.1 eV, or by 0.3 for an early metal's d and 0.7 for a metal's p."}, "notes": ["Our DFT code projects the states on free atoms' orbitals, made orthogonal by Löwdin's method, and our own script averages over energy, so counts and shares are approximate.", "A shell's centre is the mean energy of the middle 80% of its filled states, over all its element's atoms, and its marks are the means around their 10% and 90% points. Its count includes its share of the bonds, so a formally empty shell has one too.", "What a shell has below the lowest energy that is counted, as in the 2s bands of N, O and F, is left out, so its count can be short.", "Energies are from the valence-band top, and states are counted down to −12 eV, or −17 for K 3p. A shell may have gaps between its marks, so its centre is a mean and needn't be a level. Weight in a distant band can pull a mark far out, and the centre too.", "The shares of the highest filled and the lowest empty state are means over any states that are degenerate with them. Those within 0.3 eV can differ, since a flatter band nearby can outweigh that state.", "The rest of the states lies in shells that aren't named, such as most elements' outer s, or in no orbital, as between the atoms. Most metals' empty p shells aren't projected on, so their neighbours' counts and shares take in part of that weight.", "The remaining notes are on the crystal's structure and ground state.", "r²SCAN can choose the wrong magnetic order, or give one to a crystal that really has none."], "caution": "The crystal's structure or ground state is in some doubt; see the notes after the results.", "values": {"filled_shells": {"K 3p": {"electrons_per_atom": 6.0, "centre_eV": -11.84, "lower_mark_eV": -11.9, "upper_mark_eV": -11.8}, "Fe 3d": {"electrons_per_atom": 6.6, "centre_eV": -2.18, "lower_mark_eV": -5.6, "upper_mark_eV": -0.1}, "C 2p": {"electrons_per_atom": 2.5, "centre_eV": -3.41, "lower_mark_eV": -6.3, "upper_mark_eV": -2.0}, "N 2p": {"electrons_per_atom": 3.7, "centre_eV": -2.75, "lower_mark_eV": -4.5, "upper_mark_eV": -1.6}}, "shares_within_0.3_eV_of_the_valence_band_top_percent": {"Fe 3d": 74, "N 2p": 24, "C 2p": 1, "the rest": 1}, "shares_within_0.3_eV_of_the_conduction_band_bottom_percent": {"Fe 3d": 74, "N 2p": 23, "C 2p": 1, "the rest": 1}, "shares_of_the_highest_filled_state_percent": {"Fe 3d": 73, "N 2p": 25, "C 2p": 1, "the rest": 1}, "shares_of_the_lowest_empty_state_percent": {"Fe 3d": 75, "N 2p": 22, "C 2p": 1, "the rest": 2}, "other_spins_edge_below_the_valence_band_top_eV": 0.59, "other_spins_edge_above_the_conduction_band_bottom_eV": 3.22, "top_and_bottom_have_opposite_spins": false}, "structure": {"cell": {"a": 7.063, "b": 10.373, "c": 8.297, "beta": 106.69}, "sites": [["K", "2a", 0, 0, 0], ["K", "4e", 0.4982, 0.2307, 0.8791], ["Fe", "2c", 0, 0, 0.5], ["C", "4e", 0.1209, 0.1665, 0.5342], ["C", "4e", 0.1875, 0.5511, 0.2065], ["C", "4e", 0.185, 0.5578, 0.8858], ["N", "4e", 0.2006, 0.234, 0.0561], ["N", "4e", 0.2984, 0.5814, 0.3341], ["N", "4e", 0.2956, 0.5921, 0.8141]], "relaxed_in": "r²SCAN", "starting_structure": "a measured one from the Crystallography Open Database"}, "ground_state": {"method": "r²SCAN", "program": "our DFT code", "energy_above_hull_meV_per_atom": 118, "magnetic_order": "ferromagnetic", "kind_of_order_is_decided_in_this_method": false}, "notes_on_the_results": {"notes": ["The highest energy at which K 3p holds most of the states is −11.71 eV, and the next band begins 3.45 eV above that.", "The remaining notes are on the crystal's structure and ground state.", "The magnetic order is undecided, since the lowest states are too close to rank with confidence.", "Without a U, the gap in r²SCAN of a compound with moments on an open d shell can be several times too narrow."]}, "run_times": {"this_property": ["Our DFT code, r²SCAN single point with density of states (32 atoms, 60 k-points, 336-point k-mesh for the density of states, spin-polarised): 6.1 min on 16 vCPUs (AMD EPYC)."]}}